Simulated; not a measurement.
{"formula": "La2SbTe", "space_group": "P4/mmm", "property": "plasma frequency and Fermi velocity", "method": {"name": "r²SCAN+rVV10", "program": "The DFT code and BoltzTraP2 26.3.1", "known_error": "In our tests on 28 metals, its plasma frequencies missed the measured ones by 13% in the median and were mostly too high, most of all in the magnets Fe and FeSn, at 1.7 and 2.6 times the measured."}, "notes": ["BoltzTraP2 interpolated the bands from 144 irreducible k-points. The sums over the Fermi surface are at 300 K, without spin–orbit coupling. The plasma frequency is Drude's, unscreened. All electrons are taken to have one mean free path λ, which isn't calculated. Correlations that make electrons heavier are left out."], "values": {"plasma_frequency_eV": 3.76, "rms_fermi_velocity_1e5_m_per_s": 6.64, "resistivity_times_mean_free_path_1e-16_ohm_m2": 23.4, "lowest_plasma_frequency_eV": 3.7, "highest_plasma_frequency_eV": 3.87, "resistivity_times_mean_free_path_along_best_axis_1e-16_ohm_m2": 22.7, "resistivity_times_mean_free_path_along_worst_axis_1e-16_ohm_m2": 23.7}, "structure": {"cell": {"a": 4.592, "c": 6.488}, "sites": [["La", "1a", 0, 0, 0], ["La", "1d", 0.5, 0.5, 0.5], ["Sb", "1b", 0, 0, 0.5], ["Te", "1c", 0.5, 0.5, 0]], "relaxed_in": "r²SCAN+rVV10", "starting_structure": "a calculated one from the Alexandria database"}, "ground_state": {"method": "r²SCAN+rVV10", "program": "dft", "energy_above_hull_meV_per_atom": 0, "magnetic_order": "none"}, "notes_on_the_results": {"notes": ["The plasma frequency is 3.70 eV in the ab plane and 3.87 along c, with a root mean square of 3.76. On their own k-mesh, these sums have 0.42 states per eV and atom at the Fermi level.", "The resistivity times λ is 23.7 × 10⁻¹⁶ Ω m² in the ab plane and 22.7 along c, with a harmonic mean of 23.4."]}, "run_times": {"this_property": ["r²SCAN+rVV10 single point with band energies, 2 runs (4 atoms, 360 k-points): 11 s (bands at 60 k-points) and 11 s (bands at 144 k-points) on 4 vCPUs (AMD EPYC).", "r²SCAN+rVV10 single point with band energies (4 atoms, 360 k-points, bands at 320 k-points): 6 s on 16 vCPUs (AMD EPYC).", "BoltzTraP2, band interpolation and Boltzmann transport, 2 runs (4 atoms, 4 bands): 5 s (60 irreducible k-points) and 6 s (144 irreducible k-points) on 4 vCPUs (AMD EPYC).", "Together these used 3.8 vCPU-minutes."]}}